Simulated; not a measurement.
{"formula": "ScPd8Sn2", "space_group": "Immm", "property": "plasma frequency and Fermi velocity", "method": {"name": "r²SCAN", "program": "The DFT code and BoltzTraP2 26.3.1", "known_error": "In our tests on 28 metals, its plasma frequencies missed the measured ones by 13% in the median and were mostly too high, most of all in the magnets Fe and FeSn, at 1.7 and 2.6 times the measured."}, "notes": ["BoltzTraP2 interpolated the bands from 1319 irreducible k-points. The sums over the Fermi surface are at 300 K, without spin–orbit coupling. The plasma frequency is Drude's, unscreened. All electrons are taken to have one mean free path λ, which isn't calculated. Correlations that make electrons heavier are left out."], "values": {"plasma_frequency_eV": 4.55, "rms_fermi_velocity_1e5_m_per_s": 6.29, "resistivity_times_mean_free_path_1e-16_ohm_m2": 16.1, "lowest_plasma_frequency_eV": 3.84, "highest_plasma_frequency_eV": 5.6, "resistivity_times_mean_free_path_along_best_axis_1e-16_ohm_m2": 10.5, "resistivity_times_mean_free_path_along_worst_axis_1e-16_ohm_m2": 22.4}, "structure": {"cell": {"a": 4.058, "b": 7.387, "c": 12.298}, "sites": [["Sc", "2a", 0, 0, 0], ["Pd", "4h", 0, 0.2191, 0.5], ["Pd", "4j", 0.5, 0, 0.1513], ["Pd", "8l", 0, 0.2636, 0.1647], ["Sn", "4i", 0, 0, 0.3244]], "relaxed_in": "r²SCAN", "starting_structure": "a calculated one from the Alexandria database"}, "ground_state": {"method": "r²SCAN", "program": "dft", "energy_above_hull_meV_per_atom": 34, "magnetic_order": "none"}, "notes_on_the_results": {"notes": ["The plasma frequency is 5.60 eV along b, 4.00 along a and 3.84 along c, with a root mean square of 4.55. On their own k-mesh, these sums have 0.34 states per eV and atom at the Fermi level.", "The resistivity times λ is 10.5 × 10⁻¹⁶ Ω m² along b, 21.4 along c and 22.4 along a, with a harmonic mean of 16.1."]}, "run_times": {"this_property": ["r²SCAN single point with band energies, 8 runs (11 atoms, 240 k-points): from 10 s (bands at 77 k-points) to 37 s (bands at 320 k-points) on 16 vCPUs, summing to 2.8 min.", "BoltzTraP2, band interpolation and Boltzmann transport, 4 runs (11 atoms, 4 bands): from 6 s (77 irreducible k-points) to 13 s (1,319 irreducible k-points) on 4 vCPUs (AMD EPYC), summing to 32 s.", "Together these used 47 vCPU-minutes."]}}